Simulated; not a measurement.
{"formula": "KTl3U2S6", "space_group": "C2/m", "property": "orbital make-up of the electronic states", "method": {"name": "r²SCAN+rVV10, with Löwdin's projections of the states", "program": "our DFT code", "known_error": "In our tests on 61 crystals, our DFT code and VASP agreed within 0.05 eV on a centre and 1 point on a share nine times in ten, but another choice of orbitals often changes a share by 10 to 60% of itself, and typically moves a centre by 0.1 eV, or by 0.3 for an early metal's d and 0.7 for a metal's p."}, "notes": ["Our DFT code projects the states on free atoms' orbitals, made orthogonal by Löwdin's method, and our own script averages over energy, so counts and shares are approximate.", "A shell's centre is the mean energy of the middle 80% of its filled states, over all its element's atoms, and its marks are the means around their 10% and 90% points. Its count includes its share of the bonds, so a formally empty shell has one too.", "Energies are from the valence-band top, and states are counted down to −12 eV, or −17 for K 3p, Tl 6s, Tl 6p, U 6d and S 3p. A shell may have gaps between its marks, so its centre is a mean and needn't be a level. Weight in a distant band can pull a mark far out, and the centre too.", "In reality the 5f states of U are much changed by spin–orbit coupling and by correlation, which are left out, so their figures are only a rough guide.", "The shares of the highest filled and the lowest empty state are means over any states that are degenerate with them. Those within 0.3 eV can differ, since a flatter band nearby can outweigh that state.", "The rest of the states lies in shells that aren't named, such as most elements' outer s, or in no orbital, as between the atoms. Most metals' empty p shells aren't projected on, so their neighbours' counts and shares take in part of that weight.", "The d shell of U is wide enough to take in part of the neighbours' states, so its weight in the filled states can be too high.", "These states are calculated without spin–orbit coupling, which would split Tl 6p.", "The remaining notes are on the crystal's structure and ground state.", "A partly filled 5f shell has several states in r²SCAN, and a calculation can end in one that is up to 0.1 eV per atom above the lowest, with another gap and another ranking of the magnetic orders.", "The ground state's moments on uranium are the spins alone, without the orbital moments that spin–orbit coupling brings. The real moments on uranium, and their order, may be quite different, or they may vanish.", "r²SCAN puts the filled 5f levels of uranium too high and the empty ones too low, so the real gap may be much wider than r²SCAN's.", "With spin–orbit coupling a gap in r²SCAN+rVV10 is usually too narrow, so it needn't be nearer the real one than the gap without.", "r²SCAN+rVV10 can choose the wrong magnetic order, or give one to a crystal that really has none."], "caution": "The crystal's structure or ground state is in some doubt; see the notes after the results.", "structure": {"cell": {"a": 18.968, "b": 4.144, "c": 8.751, "beta": 105.03}, "sites": [["K", "2a", 0, 0, 0], ["Tl", "2c", 0, 0, 0.5], ["Tl", "4i", 0.3444, 0, 0.1717], ["U", "4i", 0.3282, 0, 0.6711], ["S", "4i", 0.1798, 0, 0.1283], ["S", "4i", 0.1786, 0, 0.5515], ["S", "4i", 0.466, 0, 0.7333]], "relaxed_in": "r²SCAN+rVV10", "starting_structure": "a calculated one from the Alexandria database"}, "values": {"filled_shells": {"K 3p": {"electrons_per_atom": 6.0, "centre_eV": -13.76, "lower_mark_eV": -13.9, "upper_mark_eV": -13.2}, "Tl 6s": {"electrons_per_atom": 1.9, "centre_eV": -5.07, "lower_mark_eV": -6.5, "upper_mark_eV": -1.6}, "Tl 6p": {"electrons_per_atom": 0.9, "centre_eV": null, "lower_mark_eV": null, "upper_mark_eV": -2.3}, "U 6d": {"electrons_per_atom": 2.3, "centre_eV": null, "lower_mark_eV": null, "upper_mark_eV": -2.1}, "U 5f": {"electrons_per_atom": 2.9, "centre_eV": -1.01, "lower_mark_eV": -2.9, "upper_mark_eV": -0.3}, "S 3p": {"electrons_per_atom": 4.5, "centre_eV": -2.94, "lower_mark_eV": -4.7, "upper_mark_eV": -1.7}}, "shares_within_0.3_eV_of_the_valence_band_top_percent": {"U 5f": 85, "S 3p": 9, "U 6d": 3, "Tl 6p": 1, "the rest": 1}, "shares_within_0.3_eV_of_the_conduction_band_bottom_percent": {"U 5f": 83, "U 6d": 6, "S 3p": 6, "Tl 6p": 3, "the rest": 3}, "shares_of_the_highest_filled_state_percent": {"U 5f": 86, "S 3p": 12, "U 6d": 1, "the rest": 1}, "shares_of_the_lowest_empty_state_percent": {"U 5f": 79, "U 6d": 8, "S 3p": 6, "Tl 6p": 3, "the rest": 4}}, "ground_state": {"method": "r²SCAN+rVV10", "program": "our DFT code", "energy_above_hull_meV_per_atom": 40, "magnetic_order": "antiferromagnetic", "kind_of_order_is_decided_in_this_method": false}, "notes_on_the_results": {"notes": ["Part of Tl 6p lies far down, among the s bands, which pull its lower mark down to −12.6 eV, and can pull its centre too, which comes out at −4.80 eV, so neither is given as a value.", "Part of U 6d lies far down, among the s bands, which pull its lower mark down to −13.0 eV, and can pull its centre too, which comes out at −4.95 eV, so neither is given as a value.", "The highest energy at which K 3p holds most of the states is −13.61 eV, with no empty range between that and the next filled states.", "The remaining notes are on the crystal's structure and ground state.", "The magnetic order is undecided, since the lowest states are too close to rank with confidence.", "In rougher runs, whose k-points may differ, another magnetic order lies only 1.9 meV per U above the one that is given, and has a gap in r²SCAN+rVV10 that is about 0.3 eV wider."]}, "run_times": {"this_property": ["Our DFT code, r²SCAN+rVV10 single point with density of states (24 atoms, 84 k-points, 294-point k-mesh for the density of states, spin-polarised): 10 min on 16 vCPUs (Intel Xeon)."]}}